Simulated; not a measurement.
{"formula": "Zr7S12", "space_group": "P-1", "property": "surface energy and work function", "of": {"face": "(0 0 1)", "terminations": ["Zr, with 6 S at 1.34 Å and 6 Zr at 2.84 Å beneath it as cut", "6 S, with Zr at 1.36 Å and 4 Zr at 1.50 Å beneath it as cut"]}, "method": {"name": "r²SCAN on a slab", "program": "dft", "known_error": "In our r²SCAN tests, work functions were 0.2 eV too low on average and up to 0.7 (37 faces of 16 crystals), and five elements' mean surface energies within 21% of measurement; compounds' are untested."}, "notes": ["The surface stress is rough: in our test on one face of a metal, it went from 0.8 to 1.9 N/m with the mesh and the thickness.", "The cut breaks 4.3 Zr–S (2.67 to 2.70 Å) bonds per nm², for the two new faces together.", "The slab's two sides differ, so its energy and stress are their means, and any pair of numbers is in the order of the terminations.", "The slab is bare and stoichiometric. A learned potential (PET-OMat) chose its cut and starting positions, from which r²SCAN relaxed it, with its middle held. A reconstruction may have been missed, and no other thickness was tried."], "caution": "Some of these results are doubtful; see the notes after them.", "values": {"mean_surface_energy_J_per_m2": 0.36, "work_function_eV": [3.19, 5.27], "mean_tensile_surface_stress_averaged_over_directions_N_per_m": -0.4, "outer_atoms_move_out_from_slab_middle_A": [{"Zr": -0.35}, {"S": -0.04}]}, "structure": {"cell": {"a": 7.314, "b": 9.64, "c": 12.302, "alpha": 80.42, "beta": 89.78, "gamma": 79.12}, "sites": [["Zr", "1a", 0, 0, 0], ["Zr", "1d", 0.5, 0, 0], ["Zr", "2i", 0.0787, 0.6673, 0.4964], ["Zr", "2i", 0.1688, 0.3264, 0.9979], ["Zr", "2i", 0.2527, 1.0034, 0.5008], ["Zr", "2i", 0.3184, 0.7253, 0.7342], ["Zr", "2i", 0.3344, 0.6669, 0.0116], ["Zr", "2i", 0.4185, 0.3392, 0.4985], ["S", "2i", 0.0301, 0.8635, 0.6264], ["S", "2i", 0.0578, 0.7524, 0.1242], ["S", "2i", 0.1109, 0.5846, 0.8796], ["S", "2i", 0.1311, 0.4704, 0.3781], ["S", "2i", 0.2011, 0.1964, 0.6212], ["S", "2i", 0.2287, 0.0841, 0.1206], ["S", "2i", 0.273, 0.9118, 0.8759], ["S", "2i", 0.2995, 0.8029, 0.383], ["S", "2i", 0.3639, 0.5223, 0.6289], ["S", "2i", 0.4027, 0.4107, 0.1259], ["S", "2i", 0.4341, 0.2487, 0.875], ["S", "2i", 0.4621, 0.1372, 0.3726]], "relaxed_in": "r²SCAN", "starting_structure": "a guess, made by putting other elements into another crystal's structure, and relaxing or resizing it with learned potentials", "slab": {"atoms": 38, "thickness_A": 12.1, "surface_cell": {"a": 7.31, "b": 9.64, "gamma": 79.1}}}, "ground_state": {"method": "r²SCAN", "program": "dft", "energy_above_hull_meV_per_atom": 10, "magnetic_order": "none"}, "notes_on_the_results": {"notes": ["The atoms of so soft a crystal can stay where the learned potential left them, with forces under the limit, so the outer atoms' moves are unsure.", "Another cut of this face gives 0.41 J/m², as the mean of its two sides."]}, "run_times": {"this_property": ["The learned potential PET-OMat, first guess at the structure, which DFT may not use (38 atoms): 12 s on 4 vCPUs (AMD EPYC).", "The learned potential PET-OMat, screening and relaxations of candidate slabs, 4 runs: from 68 s (at most 112 atoms, 1 face) to 6.5 min (at most 200 atoms, 3 faces) on 16 vCPUs (AMD EPYC), summing to 14 min.", "r²SCAN relaxation in a fixed cell, 4 runs (cell with vacuum): from 53 s (38 atoms, 20 k-points, 7 steps) to 2.6 min (76 atoms, 15 k-points, 7 steps) on 16 vCPUs (AMD EPYC), summing to 7.3 min.", "r²SCAN single point, 8 runs: from 59 s (38 atoms, 48 k-points, cell with vacuum) to 3.0 min (76 atoms, 144 k-points) on 16 vCPUs (AMD EPYC), summing to 15 min.", "Together these used 9.9 vCPU-hours.", "These runs were for 4 cuts of its faces together."]}}